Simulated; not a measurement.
{"formula": "MnRu3Al4", "space_group": "I4/mmm", "property": "magnetic moments under pressure", "method": {"name": "r²SCAN, from cells of slightly less and more volume with the shape and atoms relaxed, at 0 K", "program": "dft", "known_error": "In our tests of r²SCAN on three strongly magnetic metals, the net moment's fall with pressure was within 12% of the measured one in two of them, but three times too small in YFe₂, and in 29 crystals whose d ln m/d ln V was 1 or more, another meta-GGA found no magnetic order in half, and typically differed by a factor of two in the rest."}, "notes": ["The remaining notes are on the crystal's structure and ground state.", "r²SCAN can give a metal moments that are too large, or that the real one lacks, and can choose the wrong order."], "values": {"log_moment_slope_with_log_volume": 0.72, "hydrostatic_bulk_modulus_GPa": 185}, "structure": {"cell": {"a": 4.246, "c": 11.934}, "sites": [["Mn", "2a", 0, 0, 0], ["Ru", "2b", 0, 0, 0.5], ["Ru", "4e", 0, 0, 0.2455], ["Al", "8g", 0, 0.5, 0.1319]], "relaxed_in": "r²SCAN", "starting_structure": "a calculated one from the Alexandria database"}, "ground_state": {"method": "r²SCAN", "program": "dft", "energy_above_hull_meV_per_atom": 0, "magnetic_order": "antiferromagnetic"}, "notes_on_the_results": {"notes": ["With 2% less and more volume (steps of 0.02 in ln V), and the shape and atoms relaxed, in the same magnetic order, the pressure changes by +3.87 and −3.53 GPa, which is a bulk modulus of 185 GPa. Each 1% of volume changes a by 0.32% and c by 0.36%.", "The integral of the spin density's size, which is 0.55 μB per atom, changes by −1.46% when squeezed and by +1.43% when stretched, so d ln m/d ln V is 0.72."]}, "run_times": {"this_property": ["r²SCAN relaxation in a fixed cell, 9 runs (16 atoms, 480 k-points, spin-polarised): from 27 s (1 step) to 77 s (4 steps) on 16 vCPUs (AMD EPYC), summing to 7.2 min."]}}